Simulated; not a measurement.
{"formula": "KAg2PS4", "space_group": "I-42m", "property": "piezoelectric response", "method": {"name": "r²SCAN, from the Berry phases and stresses of strained cells, the Born charges and the vibrations at Γ, at 0 K", "program": "dft", "known_error": "In our tests of r²SCAN on three crystals like wurtzite, d₃₃ was 2 to 20% from the measured one, and a soft crystal's coefficients, or those whose electrons' and atoms' parts largely cancel, can be much further off."}, "notes": ["The coefficients are the independent ones of one domain, in Voigt's notation, with x along a and y in the plane of a and b. e is for a held strain, and d for a free crystal. Both change sign in the inverted crystal.", "The remaining notes are on the crystal's structure and ground state.", "r²SCAN puts Cu's and Ag's filled d levels too high, so such a compound's gap is typically 0.6 to 1.1 eV too narrow, and can close."], "caution": "Some of these results are doubtful; see the notes after them.", "structure": {"cell": {"a": 6.632, "c": 8.247}, "sites": [["K", "2a", 0, 0, 0], ["Ag", "4d", 0, 0.5, 0.25], ["P", "2b", 0, 0, 0.5], ["S", "8i", 0.1813, 0.1813, 0.3601]], "relaxed_in": "r²SCAN", "starting_structure": "a measured one from the Crystallography Open Database"}, "values": {"largest_longitudinal_e_C_per_m2": 0.1, "largest_longitudinal_d_pC_per_N": 2.5, "largest_shear_d_pC_per_N": 4.8, "size_of_hydrostatic_d_pC_per_N": 0.0, "largest_longitudinal_g_mV_m_per_N": 30.1, "largest_thickness_coupling_k2_percent": 0.2, "largest_shear_thickness_coupling_k2_percent": 0.5, "largest_clamped_film_e31f_C_per_m2": 0.12, "largest_harvesting_figure_GPa": 0.18, "e_C_per_m2": {"e14": -0.07, "e36": -0.12}, "d_pC_per_N": {"d14": -4.1, "d36": -4.8}, "elastic_constants_GPa": {"C11": 72.5, "C12": 48.4, "C13": 34.0, "C33": 38.7, "C44": 16.4, "C66": 25.8}}, "ground_state": {"method": "r²SCAN", "program": "dft", "energy_above_hull_meV_per_atom": 0, "magnetic_order": "none"}, "notes_on_the_results": {"notes": ["The longitudinal e is largest in size along (x, y, z) = (0.58, 0.58, 0.58), at −0.10 C/m². Of that, +0.41 comes from the electrons with the atoms held, and −0.51 from the atoms' shifts.", "A plate's most nearly longitudinal thickness vibration has a coupling k² of up to 0.2%, with the plate's normal along (x, y, z) = (0.53, 0.53, 0.66). Along it, the static permittivity with the cell held is 9.5, and the stiffness against stretching is 67 GPa. A shear thickness vibration's k² is up to 0.5%, with the normal along (x, y, z) = (0.68, 0.00, 0.74). Its motion is along (x, y, z) = (0.00, 1.00, 0.00), with an e of 0.10 C/m² in size and a stiffness at zero field of 20.6 GPa. The static permittivity along that normal is 9.6.", "In a film that its substrate holds in the plane, the transverse coefficient e₃₁,f, which is the charge on its faces for a stretch in the plane, is up to 0.12 C/m² in size, with the film's normal along c. With that normal, e₃₁,f is −0.12 C/m² for a stretch along (x, y, z) = (0.71, 0.71, 0.00), against +0.12 for one across that. Of the −0.12, +0.41 comes from the electrons with the atoms held, and −0.53 from the atoms' shifts, to which the vibration at 497 cm⁻¹ (62% P and 37% S, by kinetic energy) gives −0.28. The harvesting figure e₃₁,f²/ε is up to 0.18 GPa, with the normal along (x, y, z) = (0.53, 0.53, 0.67), where the film's relative permittivity is 9.5.", "In size, the largest longitudinal d is 2.5 pC/N, along (x, y, z) = (0.58, 0.58, 0.58). The largest voltage coefficient g of a plate with electrodes on its faces, which is d over the free crystal's permittivity, both along its normal, is 30.1 mV m/N, along (x, y, z) = (0.58, 0.58, 0.56). The largest shear coefficient of any cut is 4.8 pC/N in size, with the field along c, and the shear in the plane normal to the field. The crystal isn't polar, so an equal pressure on all sides gives no polarisation.", "The electrons' and the atoms' parts largely cancel, so e and the figures that follow from it are rough."]}, "run_times": {"this_property": ["r²SCAN DFPT Γ-point phonons, permittivity and Born charges with their ground state (8 atoms, 5×5×5 k-mesh, further k-points of its own for the field's response): 24 s on 16 vCPUs (AMD EPYC).", "r²SCAN single point with Berry-phase polarisation, 5 runs (8 atoms, 4×4×4 k-mesh): 10 to 12 s each on 4 vCPUs (AMD EPYC), summing to 54 s.", "Together these used 10 vCPU-minutes."]}}